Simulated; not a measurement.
{"material": "BiIn₀.₂₅Y₀.₇₅O₃/Sr₀.₅Pb₀.₅ZrO₃ on Sr₀.₅Pb₀.₅ZrO₃(001)", "family": "junctions of perovskite oxides", "design": {"substrate": "Sr0.5Pb0.5ZrO3", "face": "001", "first": "BiIn0.25Y0.75O3", "second": "Sr0.5Pb0.5ZrO3"}, "junction": "BiIn₀.₂₅Y₀.₇₅O₃/Sr₀.₅Pb₀.₅ZrO₃ on Sr₀.₅Pb₀.₅ZrO₃(001)", "structure": "perovskite", "substrate": "Sr₀.₅Pb₀.₅ZrO₃", "face": "(001)", "method": {"program": "dft", "version": "0.2.0 for most permittivities and relaxations of superlattices", "settings": "PAW at 520 eV. Each layer is relaxed in r²SCAN as a strained bulk crystal. Its band edges are those of a dielectric-dependent hybrid, which is PBE0 with its share of exact exchange set once to the inverse of the layer's electronic permittivity in r²SCAN. r²SCAN adds the shifts from a finer k-mesh and from spin–orbit coupling. The potentials at the atoms of an r²SCAN superlattice line up the two layers, whose middles are held while the interfaces relax, and the barriers are the mean of its two interfaces'."}, "check_against_measurements": {"summary": "The barrier for holes was compared with five measured junctions (Schafranek et al., 2011; Treske et al., 2015; Baniecki et al., 2017; Kim et al., 2019; Hoffmann et al., 2026), which are too few for a verdict. Two of the five are photoemission values that their authors think 0.3 and 0.4 eV too small, and two more junctions were left out since laboratories disagree. Its mean error was 0.58 eV in a value, more than the measured values' mean size of 0.34 eV, and 0.43 eV in a change between two junctions, which beats predicting no change (0.73 eV) only through one of the five. Two barriers calculated as 1.1 eV were measured as 0.16 and 0.30 eV, and one calculated as −0.54 eV as 0.15 eV. HSE06, which hadn't been chosen beforehand, did better on the same five, with 0.37 eV in a value and 0.16 eV in a change. The barrier for electrons did worse than predicting no change, with a mean error of 1.2 eV on six junctions, whose values were derived from valence offsets and gaps, or from tunnelling fits that their authors call underestimates (Kim et al., 2017 and 2019; Cho et al., 2021). Alloys and the gaps are unchecked.", "properties": {"barrier for holes": {"bar": "missed, with too few cases, an error in a change of 0.43 eV, against a bar of 0.35 and 0.73 for predicting no change, and an error in a value of 0.58 eV, against a bar of 0.17", "least_change_taken_as_resolved": "0.75 eV"}}, "failed": {"barrier for electrons": "an error in a change of 0.83 eV, against a bar of 0.13 and 0.27 for predicting no change"}}, "warnings": "An alloy is one small ordered cell, the interfaces are undoped, and the atoms don't vibrate. Whether a layer could be grown, or would relax its strain, separate or take another structure, is untested. Each bulk layer keeps a centre of inversion, so a ferroelectric is calculated unpolarised. The superlattice's free planes can polarise. In five junctions with a titanate, barring their moves in the plane changed the r²SCAN line-up by up to 0.05 eV. Relaxed in the DFT code's r²SCAN, eleven alloys' lattice constants lay from 0.1% below to 0.8% above the interpolated ones, so an alloy's strains can be out by that much. Two B cations in equal amounts are in rock-salt order, whose gap may be far from a random alloy's. The layers share an AO plane at one interface and a BO₂ plane at the other, and the barriers are the mean of the two. Those planes leave no charge even where the cations' valences differ, so any electron gas is left out.", "definitions": "The barrier for electrons is the second layer's conduction edge less the first's, and that for holes is the first's valence edge less the second's. Of the four methods, the last is the result, and the only one that the check against measurements speaks of. The substrate only sets the lattice in the plane. Strain is positive under tension, against a lattice that in an alloy is interpolated linearly between calculated ones.", "barriers_from_the_first_layer_into_the_second_eV": {"r²SCAN": {"electrons": 0.202, "holes": 0.01}, "HSE06": {"electrons": 0.327, "holes": 0.015}, "dielectric-dependent hybrid": {"electrons": 0.344, "holes": 0.051}, "that hybrid with spin–orbit coupling": {"electrons": 0.651, "holes": 0.017}}, "calculated_alignment": "between straddling and staggered, as one barrier is under 0.1 eV", "layers": [{"material": "BiIn₀.₂₅Y₀.₇₅O₃", "is_an_ordered_model_of_an_alloy": true, "strains_along_the_cell_vectors_in_the_plane_percent": [-1.64, -1.64], "principal_strains_in_the_plane_percent": [-1.64, -1.64], "strain_along_the_growth_percent": 1.42, "mean_bonds_A": {"In–O": 2.196, "Y–O": 2.263}, "mean_B_O_B_angles_degrees": {"in the plane": 136.0, "across the plane": 135.8}, "electronic_permittivity_r2scan": 5.37, "share_of_exact_exchange": 0.186, "orbitals_of_the_edges_r2scan": {"valence": {"O 2p": 0.772, "In 5p": 0.006, "Bi 6s": 0.196, "Bi 6p": 0.02}, "conduction": {"O 2s": 0.151, "O 2p": 0.162, "In 5s": 0.044, "Y 5s": 0.026, "Y 4d": 0.117, "Bi 6p": 0.493}}, "gap_eV": {"r²SCAN": 3.216, "HSE06": 3.829, "dielectric-dependent hybrid": 4.096, "that hybrid with spin–orbit coupling": 3.642}, "structure_before_relaxing_A": {"symbols": ["O", "O", "O", "O", "O", "O", "O", "O", "O", "O", "O", "O", "In", "Y", "Y", "Y", "Bi", "Bi", "Bi", "Bi"], "cell": [[5.829, 0.0, 0.0], [0.0, 5.829, 0.0], [0.0, 0.0, 8.464404]], "positions": [[1.311525, 1.602975, -0.211601], [4.226025, 1.311525, 0.211601], [1.602975, 4.517475, -0.211601], [4.517475, 4.226025, 0.211601], [0.291463, 0.0, 2.116101], [2.623037, 2.9145, 2.116101], [1.311525, 1.602975, 4.443803], [4.226025, 1.311525, 4.020601], [1.602975, 4.517475, 4.443803], [4.517475, 4.226025, 4.020601], [-0.291463, 0.0, 6.348303], [3.205963, 2.9145, 6.348303], [0.0, 0.0, 0.0], [2.9145, 2.9145, 0.0], [0.0, 0.0, 4.232202], [2.9145, 2.9145, 4.232202], [2.9145, 0.0, 2.116101], [0.0, 2.9145, 2.116101], [2.9145, 0.0, 6.348303], [0.0, 2.9145, 6.348303]]}, "structure_after_relaxing_A": {"symbols": ["O", "O", "O", "O", "O", "O", "O", "O", "O", "O", "O", "O", "In", "Y", "Y", "Y", "Bi", "Bi", "Bi", "Bi"], "cell": [[5.829, 0.0, 0.0], [0.0, 5.829, 0.0], [0.01546, -0.037689, 8.499808]], "positions": [[0.994178, 1.791498, 7.98758], [3.982254, 1.044392, 0.553955], [1.862206, 4.746919, 7.945854], [4.850282, 3.999813, 0.512228], [0.828518, 0.250998, 2.087013], [2.093102, 3.146894, 2.120781], [1.012409, 1.856375, 4.868003], [3.917662, 1.009449, 3.645662], [1.926798, 4.781862, 4.854146], [4.832051, 3.934937, 3.631805], [5.015942, -0.288687, 6.412795], [3.751358, 2.644418, 6.379027], [-0.0, -0.0, -0.0], [2.9145, 2.9145, 0.0], [0.00773, -0.018844, 4.249904], [2.92223, 2.895656, 4.249904], [2.991924, -0.209355, 2.086465], [-0.048753, 2.697307, 2.064452], [2.852536, 0.171666, 6.413343], [0.064213, 3.094005, 6.435357]]}}, {"material": "Sr₀.₅Pb₀.₅ZrO₃", "is_an_ordered_model_of_an_alloy": true, "strains_along_the_cell_vectors_in_the_plane_percent": [0.0, 0.0], "principal_strains_in_the_plane_percent": [-0.0, -0.0], "strain_along_the_growth_percent": -0.02, "mean_bonds_A": {"Zr–O": 2.104}, "mean_B_O_B_angles_degrees": {"in the plane": 156.7, "across the plane": 156.7}, "electronic_permittivity_r2scan": 5.03, "share_of_exact_exchange": 0.199, "orbitals_of_the_edges_r2scan": {"valence": {"O 2p": 0.769, "Pb 6s": 0.223}, "conduction": {"O 2s": 0.007, "O 2p": 0.017, "Zr 4d": 0.914, "Pb 6p": 0.059}}, "gap_eV": {"r²SCAN": 3.428, "HSE06": 4.171, "dielectric-dependent hybrid": 4.491, "that hybrid with spin–orbit coupling": 4.31}, "structure_before_relaxing_A": {"symbols": ["O", "O", "O", "O", "O", "O", "O", "O", "O", "O", "O", "O", "Zr", "Zr", "Zr", "Zr", "Sr", "Pb", "Sr", "Pb"], "cell": [[5.829, 0.0, 0.0], [0.0, 5.829, 0.0], [0.0, 0.0, 8.243]], "positions": [[1.311525, 1.602975, -0.206086], [4.226025, 1.311525, 0.206086], [1.602975, 4.517475, -0.206086], [4.517475, 4.226025, 0.206086], [0.291434, 0.0, 2.06075], [2.623066, 2.9145, 2.06075], [1.311525, 1.602975, 4.327586], [4.226025, 1.311525, 3.915414], [1.602975, 4.517475, 4.327586], [4.517475, 4.226025, 3.915414], [-0.291434, 0.0, 6.18225], [3.205934, 2.9145, 6.18225], [0.0, 0.0, 0.0], [2.9145, 2.9145, 0.0], [0.0, 0.0, 4.1215], [2.9145, 2.9145, 4.1215], [2.9145, 0.0, 2.06075], [0.0, 2.9145, 2.06075], [2.9145, 0.0, 6.18225], [0.0, 2.9145, 6.18225]]}, "structure_after_relaxing_A": {"symbols": ["O", "O", "O", "O", "O", "O", "O", "O", "O", "O", "O", "O", "Zr", "Zr", "Zr", "Zr", "Sr", "Pb", "Sr", "Pb"], "cell": [[5.829, 0.0, 0.0], [0.0, 5.829, 0.0], [0.0, 0.0, 8.241311]], "positions": [[1.281213, 1.635212, 7.886947], [4.148702, 1.237045, 0.275885], [1.680298, 4.591955, 7.965426], [4.547787, 4.193788, 0.354364], [0.420765, 0.078386, 2.060328], [2.498506, 2.981388, 2.060328], [1.281213, 1.635212, 4.47502], [4.148702, 1.237045, 3.84477], [1.680298, 4.591955, 4.396541], [4.547787, 4.193788, 3.766291], [5.408235, -0.078386, 6.180983], [3.330494, 2.847612, 6.180983], [0.0, -0.0, -0.0], [2.9145, 2.9145, -0.0], [0.0, -0.0, 4.120655], [2.9145, 2.9145, 4.120655], [2.942526, -0.152872, 2.060328], [-0.050668, 2.826402, 2.060328], [2.886474, 0.152872, 6.180983], [0.050668, 3.002598, 6.180983]]}}], "superlattice": {"thicknesses_A": {"BiIn₀.₂₅Y₀.₇₅O₃": 23.4, "Sr₀.₅Pb₀.₅ZrO₃": 26.8}, "atoms_held": [1, 3, 6, 8, 11, 14, 17, 20, 23, 26, 29, 31, 34, 36, 39, 42, 45, 48, 51, 53, 56, 59, 63, 66, 70, 73, 76, 79, 82, 85, 89, 92, 95, 98, 102, 105, 108, 111, 115, 118], "structure_before_relaxing_A": {"symbols": ["O", "O", "O", "O", "O", "O", "O", "O", "O", "O", "O", "O", "O", "O", "O", "O", "O", "O", "O", "O", "O", "O", "O", "O", "O", "O", "O", "O", "O", "O", "O", "O", "O", "In", "In", "In", "Y", "Y", "Y", "Y", "Y", "Y", "Y", "Y", "Bi", "Bi", "Bi", "Bi", "Bi", "Bi", "Bi", "Bi", "Bi", "Bi", "Bi", "O", "O", "O", "O", "O", "O", "O", "O", "O", "O", "O", "O", "O", "O", "O", "O", "O", "O", "O", "O", "O", "O", "O", "O", "O", "O", "O", "O", "O", "O", "O", "O", "O", "O", "O", "O", "O", "O", "O", "Zr", "Zr", "Zr", "Zr", "Zr", "Zr", "Zr", "Zr", "Zr", "Zr", "Zr", "Zr", "Zr", "Sr", "Sr", "Sr", "Pb", "Pb", "Pb", "Sr", "Sr", "Sr", "Sr", "Pb", "Pb", "Pb"], "cell": [[5.829, 0.0, 0.0], [0.0, 5.829, 0.0], [0.042515, -0.103645, 50.158733]], "positions": [[1.021233, 1.725542, 49.646505], [0.994178, 1.791498, 7.98758], [1.009638, 1.753809, 16.487388], [3.997714, 1.006703, 9.053763], [4.013174, 0.969014, 17.553571], [1.889261, 4.680963, 49.604779], [1.862206, 4.746919, 7.945854], [1.877666, 4.70923, 16.445662], [4.865742, 3.962124, 9.012036], [4.881202, 3.924435, 17.511844], [0.828518, 0.250998, 2.087013], [0.843978, 0.213309, 10.586821], [0.859438, 0.17562, 19.086629], [2.093102, 3.146894, 2.120781], [2.108562, 3.109205, 10.620589], [2.124022, 3.071516, 19.120397], [1.012409, 1.856375, 4.868003], [1.027869, 1.818686, 13.367811], [1.043329, 1.780997, 21.867619], [3.917662, 1.009449, 3.645662], [3.933122, 0.97176, 12.14547], [3.948582, 0.934071, 20.645278], [1.926798, 4.781862, 4.854146], [1.942258, 4.744173, 13.353954], [1.957718, 4.706484, 21.853762], [4.832051, 3.934937, 3.631805], [4.847511, 3.897248, 12.131613], [4.862971, 3.859559, 20.631421], [5.015942, 5.540313, 6.412795], [5.031402, 5.502624, 14.912603], [3.751358, 2.644418, 6.379027], [3.766818, 2.606729, 14.878835], [3.782278, 2.56904, 23.378643], [0.0, -0.0, -0.0], [0.01546, 5.791311, 8.499808], [0.03092, 5.753622, 16.999616], [2.92996, 2.876811, 8.499808], [2.94542, 2.839122, 16.999616], [0.00773, 5.810156, 4.249904], [0.02319, 5.772467, 12.749712], [0.03865, 5.734778, 21.24952], [2.92223, 2.895656, 4.249904], [2.93769, 2.857967, 12.749712], [2.95315, 2.820278, 21.24952], [2.991924, 5.619645, 2.086465], [3.007384, 5.581956, 10.586273], [3.022844, 5.544267, 19.086081], [5.780247, 2.697307, 2.064452], [5.795707, 2.659618, 10.56426], [5.811167, 2.621929, 19.064068], [2.852536, 0.171666, 6.413343], [2.867996, 0.133977, 14.913151], [0.064213, 3.094005, 6.435357], [0.079673, 3.056316, 14.935165], [0.095133, 3.018627, 23.434973], [1.323728, 1.531567, 25.080436], [1.323728, 1.531567, 33.321747], [1.323728, 1.531567, 41.563058], [4.191217, 1.1334, 25.710685], [4.191217, 1.1334, 33.951996], [4.191217, 1.1334, 42.193307], [4.148702, 1.237045, 0.275885], [1.722813, 4.48831, 25.158915], [1.722813, 4.48831, 33.400226], [1.722813, 4.48831, 41.641537], [4.590302, 4.090143, 25.789164], [4.590302, 4.090143, 34.030475], [4.590302, 4.090143, 42.271786], [4.547787, 4.193788, 0.354364], [0.46328, -0.025259, 27.495128], [0.46328, -0.025259, 35.736439], [0.46328, -0.025259, 43.97775], [2.541021, 2.877743, 27.495128], [2.541021, 2.877743, 35.736439], [2.541021, 2.877743, 43.97775], [1.323728, 1.531567, 29.90982], [1.323728, 1.531567, 38.151131], [1.323728, 1.531567, 46.392442], [4.191217, 1.1334, 29.27957], [4.191217, 1.1334, 37.520881], [4.191217, 1.1334, 45.762192], [1.722813, 4.48831, 29.831341], [1.722813, 4.48831, 38.072652], [1.722813, 4.48831, 46.313963], [4.590302, 4.090143, 29.201091], [4.590302, 4.090143, 37.442402], [4.590302, 4.090143, 45.683713], [5.45075, 5.646969, 23.374472], [5.45075, 5.646969, 31.615783], [5.45075, 5.646969, 39.857094], [5.45075, 5.646969, 48.098405], [3.373009, 2.743967, 31.615783], [3.373009, 2.743967, 39.857094], [3.373009, 2.743967, 48.098405], [0.042515, 5.725355, 25.4348], [0.042515, 5.725355, 33.676111], [0.042515, 5.725355, 41.917422], [2.957015, 2.810855, 25.4348], [2.957015, 2.810855, 33.676111], [2.957015, 2.810855, 41.917422], [2.9145, 2.9145, 0.0], [0.042515, 5.725355, 29.555455], [0.042515, 5.725355, 37.796766], [0.042515, 5.725355, 46.038077], [2.957015, 2.810855, 29.555455], [2.957015, 2.810855, 37.796766], [2.957015, 2.810855, 46.038077], [2.985041, 5.572483, 27.495128], [2.985041, 5.572483, 35.736439], [2.985041, 5.572483, 43.97775], [5.820847, 2.722757, 27.495128], [5.820847, 2.722757, 35.736439], [5.820847, 2.722757, 43.97775], [2.928989, 0.049227, 23.374472], [2.928989, 0.049227, 31.615783], [2.928989, 0.049227, 39.857094], [2.928989, 0.049227, 48.098405], [0.093183, 2.898953, 31.615783], [0.093183, 2.898953, 39.857094], [0.093183, 2.898953, 48.098405]]}, "structure_after_relaxing_A": {"symbols": ["O", "O", "O", "O", "O", "O", "O", "O", "O", "O", "O", "O", "O", "O", "O", "O", "O", "O", "O", "O", "O", "O", "O", "O", "O", "O", "O", "O", "O", "O", "O", "O", "O", "In", "In", "In", "Y", "Y", "Y", "Y", "Y", "Y", "Y", "Y", "Bi", "Bi", "Bi", "Bi", "Bi", "Bi", "Bi", "Bi", "Bi", "Bi", "Bi", "O", "O", "O", "O", "O", "O", "O", "O", "O", "O", "O", "O", "O", "O", "O", "O", "O", "O", "O", "O", "O", "O", "O", "O", "O", "O", "O", "O", "O", "O", "O", "O", "O", "O", "O", "O", "O", "O", "O", "Zr", "Zr", "Zr", "Zr", "Zr", "Zr", "Zr", "Zr", "Zr", "Zr", "Zr", "Zr", "Zr", "Sr", "Sr", "Sr", "Pb", "Pb", "Pb", "Sr", "Sr", "Sr", "Sr", "Pb", "Pb", "Pb"], "cell": [[5.829, 0.0, 0.0], [0.0, 5.829, 0.0], [0.042515, -0.103645, 50.158733]], "positions": [[1.233295, 1.674689, 49.867588], [0.994178, 1.791498, 7.98758], [1.01639, 1.749548, 16.481846], [3.997714, 1.006703, 9.053763], [4.020874, 0.980331, 17.57589], [1.945218, 4.616033, 49.904133], [1.862206, 4.746919, 7.945854], [1.882635, 4.711305, 16.446572], [4.865742, 3.962124, 9.012036], [4.897386, 3.913603, 17.503811], [0.779762, 0.247959, 2.115904], [0.843978, 0.213309, 10.586821], [0.844351, 0.158218, 19.07727], [2.177672, 3.10548, 2.07821], [2.108562, 3.109205, 10.620589], [2.113587, 3.08163, 19.104856], [1.039916, 1.844533, 4.857796], [1.027869, 1.818686, 13.367811], [1.104594, 1.671845, 21.889514], [3.992267, 1.051938, 3.5615], [3.933122, 0.97176, 12.14547], [3.781688, 0.801395, 20.781806], [1.954925, 4.783958, 4.837338], [1.942258, 4.744173, 13.353954], [1.587118, 4.411649, 21.977491], [4.868039, 3.90929, 3.627773], [4.847511, 3.897248, 12.131613], [4.818163, 3.824363, 20.63142], [5.012312, 5.536067, 6.4161], [5.031402, 5.502624, 14.912603], [3.762837, 2.634646, 6.373441], [3.766818, 2.606729, 14.878835], [3.545543, 2.660983, 23.427591], [0.05337, -0.059196, 0.032842], [0.01546, 5.791311, 8.499808], [0.028081, 5.756768, 16.997412], [2.92996, 2.876811, 8.499808], [2.947172, 2.837186, 16.993172], [0.001913, 5.797325, 4.25511], [0.02319, 5.772467, 12.749712], [-0.009957, 5.748655, 21.252129], [2.95028, 2.893507, 4.228666], [2.93769, 2.857967, 12.749712], [2.925067, 2.804672, 21.272426], [2.969568, 5.65587, 1.991366], [3.007384, 5.581956, 10.586273], [2.993234, 5.532219, 19.07023], [5.773207, 2.666695, 2.038975], [5.795707, 2.659618, 10.56426], [5.814627, 2.640858, 19.064923], [2.847615, 0.168629, 6.411349], [2.867996, 0.133977, 14.913151], [0.073876, 3.082247, 6.416352], [0.079673, 3.056316, 14.935165], [0.262589, 3.148177, 23.342955], [1.299421, 1.518356, 25.027899], [1.323728, 1.531567, 33.321747], [1.31635, 1.548536, 41.576779], [4.128167, 1.109731, 25.78531], [4.191217, 1.1334, 33.951996], [4.209579, 1.163609, 42.207842], [4.01236, 1.169961, 0.489824], [1.583754, 4.374693, 25.044799], [1.722813, 4.48831, 33.400226], [1.723759, 4.50551, 41.65121], [4.507176, 4.136003, 25.853345], [4.590302, 4.090143, 34.030475], [4.568596, 4.122181, 42.266849], [4.688984, 4.020799, 0.498544], [0.455367, -0.247195, 27.487551], [0.46328, -0.025259, 35.736439], [0.458308, 0.060194, 43.985642], [2.548715, 2.914048, 27.503924], [2.541021, 2.877743, 35.736439], [2.535259, 2.872537, 43.982146], [1.350583, 1.491212, 29.89718], [1.323728, 1.531567, 38.151131], [1.351296, 1.533714, 46.350897], [4.176643, 1.110769, 29.315574], [4.191217, 1.1334, 37.520881], [4.250478, 1.219107, 45.732269], [1.688725, 4.450063, 29.864538], [1.722813, 4.48831, 38.072652], [1.731729, 4.517714, 46.297416], [4.581714, 4.08974, 29.240173], [4.590302, 4.090143, 37.442402], [4.527935, 4.173392, 45.720067], [5.261374, 5.484417, 23.443531], [5.450761, 5.592062, 31.617464], [5.45075, 5.646969, 39.857094], [5.45223, 5.929117, 48.10283], [3.38009, 2.753329, 31.622583], [3.373009, 2.743967, 39.857094], [3.322273, 2.682211, 48.143211], [-0.038548, 5.806225, 25.419054], [0.042515, 5.725355, 33.676111], [0.039835, 5.711256, 41.914822], [2.995007, 2.815211, 25.419454], [2.957015, 2.810855, 33.676111], [2.96118, 2.824113, 41.920614], [2.850589, 2.942686, 0.014099], [0.036144, 5.770542, 29.562135], [0.042515, 5.725355, 37.796766], [0.048028, 5.680126, 46.052245], [2.952128, 2.807994, 29.557811], [2.957015, 2.810855, 37.796766], [2.954836, 2.829842, 46.030164], [2.972064, 5.57813, 27.553173], [2.985041, 5.572483, 35.736439], [2.989162, 5.596577, 43.985358], [5.850484, 3.002929, 27.499591], [5.820847, 2.722757, 35.736439], [5.835124, 2.595638, 43.983823], [2.84158, 0.118523, 23.421481], [2.925754, 0.048126, 31.617784], [2.928989, 0.049227, 39.857094], [2.94042, 0.070332, 48.058999], [0.079865, 2.97464, 31.610174], [0.093183, 2.898953, 39.857094], [0.041672, 2.610076, 48.081044]]}}, "run_times": ["r²SCAN relaxation of a strained layer in the DFT code, 4 runs (20 atoms): 25 to 163 s each on 16 vCPUs (AMD EPYC, Intel Xeon).", "r²SCAN bands and permittivity of a strained layer in the DFT code, 2 runs (20 atoms): 75 to 296 s each on 16 vCPUs (AMD EPYC, Intel Xeon).", "r²SCAN, HSE06, dielectric-dependent hybrid and spin–orbit levels of a strained layer in the DFT code, 2 runs (20 atoms): 150 to 374 s each on 16 vCPUs (AMD EPYC, Intel Xeon).", "r²SCAN relaxation of the superlattice (120 atoms): 540 s on 16 vCPUs (Intel Xeon)."]}